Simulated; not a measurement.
{"formula": "Ag3Sn", "space_group": "Pmmn", "property": "dilute substitutional solute", "of": {"solute": "As"}, "method": {"name": "r²SCAN supercell, relaxed in a fixed cell and corrected for its strain", "program": "dft", "known_error": "In pure non-magnetic metals, plain r²SCAN missed 22 measured heats of solution by 0.13 eV on average and up to 0.5, 32 changes of volume by 0.6 Å³ and up to 3.8, with transition metals' the worst, and 18 bindings with a vacancy by 0.07 eV and up to 0.2, and all three heats at saturation were 0.3 to 0.7 eV too high; no compound was checked."}, "notes": ["One atom of As took the place of one of Sn or Ag in a supercell of 48 atoms that repeats every 9.3 Å, and the atoms were relaxed in the fixed cell. Each of three unlike sites was calculated.", "No site between the atoms was calculated. Each relaxation kept its starting symmetry, so a lower form with less would have been missed. Zero-point motion and the entropy of vibrations are left out.", "An element's sites are numbered in the order in which the structure lists them.", "The values leave out spin–orbit coupling.", "The remaining notes are on the crystal's structure and ground state.", "r²SCAN puts grey tin, the reference for Sn, about 0.1 eV per atom too far below white tin, the metal (against the real difference in Mehl et al., arXiv:2010.07168). So a metal's formation energy can be about 0.1 eV too high for each Sn atom, as our fit to measured intermetallics also finds, with a wide scatter. That changes its energy above the hull only where elemental Sn is a competing phase."], "structure": {"origin_choice": 2, "cell": {"a": 4.801, "b": 6.005, "c": 5.219}, "sites": [["Ag", "2a", 0.25, 0.25, 0.1731], ["Ag", "4e", 0.25, 0.0004, 0.6623], ["Sn", "2b", 0.25, 0.75, 0.1679]], "relaxed_in": "r²SCAN", "starting_structure": "a measured one from the Crystallography Open Database"}, "values": {"replaces": "Sn", "heat_of_solution_from_its_element_eV": 0.31, "chemical_potential_of_the_replaced_atom_for_that_heat_from_its_element_eV": 0.0, "heat_of_solution_at_saturation_eV": 0.46, "change_of_volume_Å3_per_solute_atom": -4.0}, "ground_state": {"method": "r²SCAN", "program": "dft", "energy_above_hull_meV_per_atom": 19, "magnetic_order": "none"}, "notes_on_the_results": {"notes": ["Its heat of solution on Sn is 0.31 eV, counted from black As (space group Cmce, not its usual form). That is for the growth of the host that favours the solute most, with a chemical potential, counted from the element at 0 K, of 0.00 eV for Sn, in equilibrium with elemental Ag. It would be 0.95 eV on Ag1 and 1.00 eV on Ag2, in the growth that favours each. At saturation the heat on Sn is 0.46 eV, with chemical potentials, counted from the elements at 0 K, of −0.15 eV for As and 0.00 eV for Sn, in equilibrium with elemental Ag and solid SnAs (structure by analogy). The higher that is, the less dissolves.", "Relaxing moves the nearest atoms: 12 Ag by 0.02 Å inwards on average. By the cell's stress and the host's bulk modulus, each atom of As would shrink the crystal by 4.0 Å³, or 21% of a mean atom's volume. No moment was put on the solute."]}, "run_times": {"this_property": ["Choice of a supercell: 3 s on 16 vCPUs (Intel Xeon).", "r²SCAN single point, 9 runs: from 12 s (8 atoms, 1,134 k-points) to 5.1 min (48 atoms, 189 k-points) on 16 vCPUs (AMD EPYC), summing to 15 min.", "r²SCAN relaxation in a fixed cell, 6 runs (48 atoms, 18 k-points): from 36 s (4 steps) to 80 s (5 steps) on 16 vCPUs (AMD EPYC), summing to 5.4 min.", "Together these used 5.5 vCPU-hours.", "Its runs, timed or not, include those on the perfect crystal, but not any shared ones behind its elements' energies and its competing phases."]}}